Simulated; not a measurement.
{"formula": "MnRuP", "space_group": "P2_1/c", "property": "Bader charges", "method": {"name": "r²SCAN, with Bader's analysis of the density", "program": "our DFT code", "known_error": "In our tests on over 100 crystals, our DFT code's and VASP's mean charges of an element differed by 0.01 e in the median, and by about 0.3 e at most, in perchlorates, where our DFT code's match a calculation with all the electrons."}, "notes": ["A Bader charge is not an oxidation state: in a salt it's usually smaller, and in an alloy it also counts how the atoms share the space.", "Our own script averages the atoms' charges, and gives any maximum of the density on a bond between two like atoms of a non-metal or metalloid to those atoms.", "Electrons between the atoms, as in an electride, count as an atom's unless the density has a maximum there.", "The remaining notes are on the crystal's structure and ground state.", "r²SCAN can give a metal moments that are too large, or that the real one lacks, and can choose the wrong order."], "caution": "The crystal's structure or ground state is in some doubt; see the notes after the results.", "values": {"mean_charges_e": {"Mn": 0.7, "Ru": -0.02, "P": -0.68}, "mean_basin_volumes_Å3": {"Mn": 9.6, "Ru": 14.7, "P": 13.5}}, "structure": {"cell": {"a": 3.803, "b": 5.757, "c": 7.613, "beta": 115.1}, "sites": [["Mn", "4e", 0.1929, 0.1362, 0.4443], ["Ru", "4e", 0.3949, 0.5239, 0.6646], ["P", "4e", 0.1416, 0.7389, 0.3743]], "relaxed_in": "r²SCAN", "starting_structure": "a calculated one from the Open Quantum Materials Database"}, "ground_state": {"method": "r²SCAN", "program": "our DFT code", "energy_above_hull_meV_per_atom": 212, "magnetic_order": "antiferromagnetic"}, "notes_on_the_results": {"notes": ["The remaining notes are on the crystal's structure and ground state.", "The crystal's relaxation began in space group Pnma with 12 atoms in the primitive cell, and didn't keep that symmetry.", "The crystal lies 212 meV per atom above another structure of this formula, one built by analogy with a form of MnFeP, in space group Pnma.", "Against the structure on which the magnetic orders were first compared, the lowest one's relaxation strains the crystal by up to 4.7% and shifts atoms by up to 0.08 Å."]}, "run_times": {"this_property": ["Our DFT code, r²SCAN single point with Bader charges (24 atoms, 360 k-points, spin-polarised): 1.9 min on 16 vCPUs (AMD EPYC)."]}}